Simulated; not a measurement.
{"formula": "LiH2AsO4", "space_group": "Pna2_1", "property": "Pockels effect", "method": {"name": "r²SCAN perturbation theory for χ⁽²⁾, the Raman tensors, the Born charges and the vibrations at Γ, in a clamped cell at 0 K and at low optical frequency", "program": "The DFT code, with our own scripts for combining those by Veithen, Gonze and Ghosez's formula", "known_error": "The error of these figures isn't known, since our tests against measurement counted no such run."}, "notes": ["The groups that contain hydrogen are held in one orientation here. In a real crystal such groups often turn or are disordered, which can average their share of the effect away.", "The remaining notes are on the crystal's structure and ground state.", "The gap in r²SCAN is typically 20 to 30% too narrow, by our tests."], "caution": "Some of these results are doubtful; see the notes after them.", "values": {"largest_r_pm_per_V": null, "largest_n3r_pm_per_V": null, "largest_n3r_over_the_permittivity_along_the_field_pm_per_V": null}, "structure": {"cell": {"a": 6.401, "b": 7.711, "c": 7.308}, "sites": [["Li", "4a", 0.0182, 0.2148, 0], ["H", "4a", 0.016, 0.8786, 0.0574], ["H", "4a", 0.0168, 0.3633, 0.3276], ["As", "4a", 0.1976, 0.5799, 0.1739], ["O", "4a", 0.0596, 0.0114, 0.5971], ["O", "4a", 0.0785, 0.3808, 0.2001], ["O", "4a", 0.0778, 0.691, 0.0097], ["O", "4a", 0.2191, 0.6864, 0.3694]], "relaxed_in": "r²SCAN", "starting_structure": "a measured one from the Crystallography Open Database"}, "ground_state": {"method": "r²SCAN", "program": "dft", "energy_above_hull_meV_per_atom": 5, "magnetic_order": "none"}, "notes_on_the_results": {"notes": ["This run failed a check, so its figures are only in these notes, as calculated, and aren't given as values. Most of the result comes from the ions, and a proton lies in a short hydrogen bond. Harmonic vibrations describe such a bond poorly, since they leave out the proton's zero-point motion and tunnelling.", "The electrons' response keeps r²SCAN's own gap, which is about 5.0 eV on its k-mesh, though a mesh can miss the band edges. The cell is clamped, as above its acoustic resonances, so the part that a piezoelectric strain adds is left out.", "r in pm/V, with its electrons' and its ions' parts in brackets, and x, y and z along a, b and c: r₃₃ = −3.42 (−0.65, −2.76), r₄₂ = −0.21 (0.00, −0.21), r₁₃ = +0.18 (+0.18, 0.00), r₅₁ = −0.13 (+0.17, −0.30), r₂₃ = +0.06 (0.00, +0.06), and symmetry gives the rest.", "The largest coefficient for any polarisation of the light and direction of the field is 3.42 pm/V, for light polarised along c and a field along c. The clamped permittivity along that field is 5.37.", "Of that coefficient, taken as positive, the electrons give +0.65 pm/V and the ions +2.76. The ions' largest parts come from the vibrations at 346 cm⁻¹ (+0.79 pm/V, with its kinetic energy 62% on O and 30% on Li), 2598 cm⁻¹ (+0.78 pm/V, with 93% on H) and 261 cm⁻¹ (+0.55 pm/V, with 74% on O and 22% on Li).", "The electrons' refractive index n at low frequency is 1.535 for light polarised along a, 1.552 along b and 1.564 along c. A field E changes the refractive index n by −n³rE/2.", "The product n³r reaches 13.1 pm/V, for about the same light and field as r.", "The ratio of n³r to the clamped permittivity along the field reaches 2.43 pm/V, for about the same light and field as r.", "A proton lies in a short hydrogen bond, which harmonic vibrations describe poorly, so the ions' part is rough."]}, "run_times": {"this_property": ["r²SCAN DFPT Raman tensors and χ⁽²⁾ with their ground state (32 atoms, 18 k-points, 36-point k-mesh for the density and further k-points of its own for the field's response): 72 s on 16 vCPUs (AMD EPYC).", "r²SCAN DFPT Γ-point phonons, permittivity and Born charges with their ground state (32 atoms, 36 k-points, further k-points of its own for the field's response): 87 s on 16 vCPUs (AMD EPYC).", "Together these used 42 vCPU-minutes."]}}